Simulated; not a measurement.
{"formula": "Cu2Cr3TiSe8", "space_group": "R-3m", "property": "relaxed structure and formation energy", "method": {"name": "r²SCAN", "program": "dft", "known_error": "On magnetic metals in our tests, it missed measured formation enthalpies by 0.08 eV per atom and volumes by 2% on average. Its competing phases and elements may have used any of our builds. Put on one zero, their energies agreed within 0.13 meV per atom in nine of ten, but about one magnetic run in fifty ended in another state."}, "notes": ["A learned potential took the relaxation's first steps, and DFT finished it. No distortion of lower symmetry was looked for, except any that an order of spins or orbitals brings, so the crystal may be unstable against one.", "The hull is built from a list of measured and predicted phases of these elements, in the same method. Most of those were relaxed by a learned potential and then loosely by DFT, which in a few left the potential's cell as it was.", "In our tests the cohesive energies of 22 transition metals missed by 0.4 eV per atom on average, and a compound carries its elements' errors in proportion.", "The states at the Fermi level are averaged over about 0.1 eV.", "A label such as Se1 counts that element's sites, in the structure's order.", "Our list of phases has no other structure of this formula, so none was compared.", "The relaxed crystal is itself among the listed phases, one from the Materials Project.", "Without a U, r²SCAN can turn an insulating sulfide or selenide with moments into a metal, as r²SCAN did GaV₄S₈ in our tests, though most such metals had no gap in HSE06 either.", "r²SCAN can give a metal moments that are too large, or that the real one lacks, and can choose the wrong order."], "caution": "Some of these results are doubtful; see the notes after them.", "values": {"formation_energy_eV_per_atom": -0.818, "energy_above_hull_meV_per_atom": 2, "cohesive_energy_eV_per_atom": 3.9, "band_gap_eV": 0.0, "states_at_fermi_level_per_eV_per_atom": 0.31, "unenhanced_sommerfeld_coefficient_mJ_per_K2_per_mol_of_atoms": 0.73, "density_g_per_cm3": 5.64, "volume_Å3_per_atom": 20.24, "magnetic_order": "ferromagnetic", "kind_of_order_is_decided_in_this_method": false, "net_moment_μB_per_formula_unit": 8.39, "dimensions_of_bonding": 3, "is_polar": false, "nearest_neighbours_Å": {"Cu–Se": 2.36, "Cr–Se": 2.53, "Ti–Se": 2.56}, "neighbours": {"Cu": "4 Se (1 at 2.36 and 3 at 2.38 Å) [CuSe₄ tetrahedron]", "Cr": "6 Se (2 at 2.53 and 4 at 2.54 Å) [CrSe₆ octahedron, angles 86 to 94°]", "Ti": "6 Se at 2.56 Å [TiSe₆ octahedron]", "Se1": "1 Cu at 2.36 Å and 3 Cr at 2.53 Å", "Se2": "1 Cu at 2.38 Å, 2 Cr at 2.54 Å and 1 Ti at 2.56 Å"}, "shortest_distances_of_other_pairs_Å": {"Cr–Ti": 3.66, "Cr–Cr": 3.72}, "lowest_mixture_of_other_formulas": [{"formula": "Cu3Cr4Ti2Se12", "space_group": "C2/c", "share_of_atoms": 0.75, "formation_energy_eV_per_atom": -0.856, "structure_is_from": "the Materials Project"}, {"formula": "CuCr2Se4", "space_group": "Fd-3m", "share_of_atoms": 0.25, "formation_energy_eV_per_atom": -0.709, "structure_is_from": "the Materials Project"}], "energy_above_that_mixture_meV_per_atom": 2}, "structure": {"cell": {"a": 7.433, "c": 17.768}, "sites": [["Cu", "6c", 0, 0, 0.3753], ["Cr", "9d", 0.5, 0, 0.5], ["Ti", "3a", 0, 0, 0], ["Se", "6c", 0, 0, 0.2422], ["Se", "18h", 0.1591, 0.8409, 0.0862]], "relaxed_in": "r²SCAN", "before_relaxation": {"source": "a calculated one from the Materials Project", "space_group": "R-3m", "cell": {"a": 7.496, "c": 17.587}, "sites": [["Cu", "6c", 0, 0, 0.3761], ["Cr", "9d", 0.5, 0, 0.5], ["Ti", "3a", 0, 0, 0], ["Se", "6c", 0, 0, 0.2409], ["Se", "18h", 0.159, 0.841, 0.0867]]}}, "notes_on_the_results": {"notes": ["Through its 4 Se, Cu shares corners with 9 Cr and 3 Ti. Through its 6 Se, Cr shares edges with 4 Cr and 2 Ti, and corners with 6 Cu. Through its 6 Se, Ti shares edges with 6 Cr, and corners with 6 Cu.", "The formation energy is relative to fcc Cu, antiferromagnetic bcc Cr, ω-Ti (lower in r²SCAN than its usual form) and trigonal Se.", "The magnetic order is undecided, since the lowest states are too close to rank with confidence."]}, "run_times": {"relaxation_and_ground_state": ["The learned potential PET-OMat, first guess at the structure, which DFT may not use (14 atoms): 14 s on 4 vCPUs (AMD EPYC).", "r²SCAN single point, 2 runs (14 atoms): 19 s (196 k-points, light settings) and 21 s (50 k-points, spin-polarised) on 4 vCPUs (AMD EPYC).", "r²SCAN single point, 13 runs (spin-polarised): from 11 s (14 atoms, 6×6×6 k-mesh, light settings) to 1.7 min (56 atoms, 64 k-points, light settings) on 16 vCPUs (AMD EPYC), summing to 7.9 min.", "r²SCAN relaxation (14 atoms, 5×5×5 k-mesh, spin-polarised, 5 steps): 18 s on 16 vCPUs (AMD EPYC).", "r²SCAN single point with band energies (14 atoms, 400 k-points, bands at 101 k-points, spin-polarised): 43 s on 16 vCPUs (AMD EPYC).", "Together these used 2.4 vCPU-hours."]}}